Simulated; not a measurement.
{"formula": "MgMn4O8", "space_group": "R-3m", "property": "relaxed structure and formation energy", "method": {"name": "r²SCAN+U (U = 1.7 eV on Mn)", "program": "dft", "known_error": "On oxides and halides with a U in our tests, it missed measured formation enthalpies by 0.03 eV per atom and volumes by 1% on average. Its competing phases and elements may have used any of our builds. Put on one zero, their energies agreed within 0.13 meV per atom in nine of ten, but about one magnetic run in fifty ended in another state."}, "notes": ["A learned potential took the relaxation's first steps, and DFT finished it. No distortion of lower symmetry was looked for, except any that an order of spins or orbitals brings, so the crystal may be unstable against one.", "The hull is built from a list of measured and predicted phases of these elements, in the same method. Most of those were relaxed by a learned potential and then loosely by DFT, which in a few left the potential's cell as it was.", "The energies of the metals with a U, and of O₂, F₂ and Cl₂, each have a shift that is fitted to measured formation enthalpies.", "A label such as Mn1 counts that element's sites, in the structure's order.", "The formation energy is relative to hcp Mg, Mn's fitted energy and O₂'s fitted energy.", "The relaxed crystal is itself among the listed phases, one from the Materials Project.", "In our tests on oxides of divalent Mn or Ni, the gap in r²SCAN with a U was mostly too narrow, by up to 1.8 eV.", "r²SCAN+U can choose the wrong magnetic order, or give one to a crystal that really has none."], "structure": {"cell": {"a": 5.785, "c": 15.413}, "sites": [["Mg", "3a", 0, 0, 0], ["Mn", "3b", 0, 0, 0.5], ["Mn", "9e", 0.5, 0, 0], ["O", "6c", 0, 0, 0.2702], ["O", "18h", 0.155, 0.845, 0.6014]], "relaxed_in": "r²SCAN+U (U = 1.7 eV on Mn)", "before_relaxation": {"source": "a calculated one from the Materials Project", "space_group": "R-3m", "cell": {"a": 5.899, "c": 15.651}, "sites": [["Mg", "3a", 0, 0, 0], ["Mn", "3b", 0, 0, 0.5], ["Mn", "9e", 0.5, 0, 0], ["O", "6c", 0, 0, 0.2702], ["O", "18h", 0.155, 0.845, 0.6011]]}}, "values": {"formation_energy_eV_per_atom": -2.072, "energy_above_hull_meV_per_atom": 51, "band_gap_eV": 1.12, "gap_is_direct": false, "least_direct_gap_eV": 1.88, "density_g_per_cm3": 4.15, "volume_Å3_per_atom": 11.45, "magnetic_order": "ferrimagnetic", "kind_of_order_is_decided_in_this_method": true, "net_moment_μB_per_formula_unit": 4.0, "dimensions_of_bonding": 3, "is_polar": false, "nearest_neighbours_Å": {"Mn–O": 1.9, "Mg–O": 2.05}, "neighbours": {"Mg": "6 O at 2.05 Å [MgO₆ octahedron, angles 82 to 98°]", "Mn1": "6 O at 2.20 Å [MnO₆ octahedron, angles 75 to 105°]", "Mn2": "6 O (4 at 1.90 and 2 at 1.93 Å) [MnO₆ octahedron, angles 82 to 98°]", "O1": "3 Mn at 1.93 Å", "O2": "3 Mn (2 at 1.90 and 1 at 2.20 Å) and 1 Mg at 2.05 Å"}, "shortest_distances_of_other_pairs_Å": {"Mg–Mn": 2.89, "Mn–Mn": 2.89}, "lowest_mixture_of_other_formulas": [{"formula": "Mn5O8", "space_group": "C2/m", "share_of_atoms": 0.5, "formation_energy_eV_per_atom": -1.976, "structure_is_from": "the Materials Project"}, {"formula": "Mg2Mn3O8", "space_group": "R-3m", "share_of_atoms": 0.5, "formation_energy_eV_per_atom": -2.27, "structure_is_by_analogy": true}], "energy_above_that_mixture_meV_per_atom": 51}, "notes_on_the_results": {"notes": ["Through its 6 O, Mg shares edges with 6 Mn, and corners with 6 Mn. Through its 6 O, Mn1 shares edges with 6 Mn, and corners with 6 Mg. Through its 6 O, Mn2 shares edges with 2 Mg and 6 Mn.", "Another structure of this formula, one from the Materials Project in space group P-1, lies 3 meV per atom above the crystal, which counts as a tie, and its volume is about 2% smaller.", "Occupations of the d shells' natural orbitals, out of 1 for each spin, with U = 1.7 eV on Mn: Mn1, majority 1.00 × 2, 0.99, 0.98 × 2 and minority 0.09 × 2, 0.03, 0.02 × 2; Mn2, majority 1.00, 0.99 × 2, 0.51, 0.50 and minority 0.33, 0.32, 0.13, 0.11 × 2.", "The band gap runs from the top of the valence bands at the zone-boundary point k = (0, 0.5, 1) in the minority spin to the bottom of the conduction bands at a point near k = (0, 0.44, 1.03) in the other. At their nearest, the two edges' k-points lie 0.08 Å⁻¹ apart. The least direct gap within one spin lies at the zone-boundary point k = (0, 0.5, 1). Here k is in the reciprocal axes of the conventional cell."]}, "run_times": {"relaxation_and_ground_state": ["The learned potential PET-OMat, first guess at the structure, which DFT may not use (13 atoms): 14 s on 4 vCPUs (AMD EPYC).", "r²SCAN+U single point, 11 runs (spin-polarised): from 8 s (13 atoms, 4×4×4 k-mesh, light settings) to 25 s (26 atoms, 32 k-points, light settings) on 4 vCPUs (AMD EPYC), summing to 2.8 min.", "r²SCAN+U single point, 3 runs (spin-polarised): from 8 s (13 atoms, 400 k-points) to 25 s (26 atoms, 200 k-points) on 16 vCPUs (AMD EPYC), summing to 44 s.", "r²SCAN+U relaxation, 3 runs (spin-polarised): from 12 s (13 atoms, 5×5×5 k-mesh, 7 steps) to 17 s (13 atoms, 400 k-points, 6 steps) on 16 vCPUs (AMD EPYC), summing to 42 s.", "r²SCAN+U single point with band energies, 3 runs (13 atoms, 400 k-points, spin-polarised): from 10 s (bands at 22 k-points) to 13 s (bands at 62 k-points) on 16 vCPUs (AMD EPYC), summing to 34 s.", "Together these used 44 vCPU-minutes."]}}